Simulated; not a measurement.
{"fragment": "SiH2CH3", "formula": "SiCH5", "face": "NiSi(111)", "about": "Part of a network of reactions for the thermal atomic layer deposition of NiSi on itself. The slab was cut from the crystal at rev-vdW-DF2's lattice (a = 5.156, b = 3.364, c = 5.600 Å), and is 8.2 Å thick, with its lowest 57% of atoms held and Ni and Si outermost. In rev-vdW-DF2 it had the lowest surface energy, by only 1 to 3%, of 39 endings of 9 low-index faces that aren't polar, each in its smallest cell, at chemical potentials midway between those of the film's equilibria with its two neighbouring solids. In rev-vdW-DF2's tests of this slab with Cl, CO and an adatom, a finer k-mesh than the energies' moved an energy of adsorption by up to 0.01 eV (0.8%), a wider cell (where the site was the same) by 0.009 eV (0.7%), and more held layers by 0.03 eV (2.3%), where the percentages are of those energies' mean size.", "method": "Plane-wave PAW DFT. rev-vdW-DF2 made the structures and vibrations, from starts that learned potentials proposed, and r²SCAN+rVV10, optB88-vdW and RPBE are single points on those structures. optB88-vdW is close kin to rev-vdW-DF2, so their agreement shows little, and RPBE has no dispersion, so it binds large fragments too weakly. A star marks what is adsorbed. Each fragment is alone in its cell on a clean face, where a film that grows is crowded and rough. Energies are electronic, with no zero-point energy unless they say so. The slab is Ni42Si48, with its lowest 51 atoms held, in a cell of 1.16 nm² by 25 Å, with a dipole correction. Its k-mesh is 2×2 shifted for structures and 3×3 shifted for energies, which are extrapolated from a Gaussian smearing of 0.2 eV. Each energy had a search for lower electronic states. rev-vdW-DF2's also tested for a magnet, and the other methods have spin only where it found one. Free molecules and solids were relaxed in rev-vdW-DF2 too, in cells and meshes of their own, and each method has one cutoff for them and the slab. Atoms count as bonded within 1.22 times the sum of their covalent radii plus 0.1 Å, and hollows of different stacking aren't told apart. Wavenumbers are with the slab held still, so by the reduced mass the stretch of a bond to one of its atoms is too low, by up to about half where that atom is much the lighter.", "search": "The learned potential PET-MAD relaxed 40 starts, which were made by docking it at random sites. It then tried 16 changes to the lowest. Another learned potential relaxed 96 more starts. DFT relaxed 5 of the proposed structures.", "known_errors": ["Against 9 binding energies of H, O and small molecules on Ru, Rh and Ir, derived from measurements, the mean absolute error was 0.33 eV (29% of the mean size) in rev-vdW-DF2, 0.49 (43%) in r²SCAN+rVV10, 0.33 (29%) in optB88-vdW and 0.29 (25%) in RPBE. In rev-vdW-DF2, all of them were too strong. RPBE's error is mostly that of NH₃ and two alkanes, which it binds too weakly or not at all. In rev-vdW-DF2, 7 differences between them of over 0.2 eV (0.61 on average) were 25% off, and 100% had the right sign. So rev-vdW-DF2 missed our pass mark (0.2 eV and 25%, with differences under 50% off and 85% right in sign). Trends between faces are barely tested. No measured case had a halogen, a precursor or a large ligand, or was on Mo or a compound.", "A random 75 early fragments were searched again, about three times as hard and from another seed. In rev-vdW-DF2 that found a state over 0.1 eV lower (3% of a mean formation energy) in 6 of them, by at most 0.8 eV. The larger ones among them had had about 50 to 65 starts on PET-MAD, where later ones have 112."], "first_starts_that_became_something_else_on_PET-MAD": {"SiHCH3* + H*": 2}, "formation_energy_eV": {"reaction": "CH4(g) + SiH4(g) → SiH2CH3* + 1.5 H2(g)", "rev-vdW-DF2": -0.72, "r²SCAN+rVV10": -0.8, "optB88-vdW": -0.75, "RPBE": -0.15, "range": "0.65 eV, 107% of their mean size (0.08 eV without RPBE)", "signs": "agree"}, "in_rev-vdW-DF2": {"bonded": "Si to 1 Si", "bonds_to_the_slab_Å": {"Si5–Si(s)": [2.36]}, "own_bonds_Å": {"C1–H2": 1.1, "C1–H3": 1.1, "C1–H4": 1.1, "C1–Si5": 1.88, "Si5–H6": 1.5, "Si5–H7": 1.5}, "bader_charge_e": 0.13, "bader_charges_e": {"C1": -0.71, "H2": 0.01, "H3": 0.02, "H4": 0.01, "Si5": 2.1, "H6": -0.65, "H7": -0.66}, "work_function_eV": {"clean": 4.92, "with_it": 4.74}, "largest_move_of_a_slab_atom_Å": 0.1, "wavenumbers_cm-1": "41 60 75 152 166 279 407 585 647 679 833 857 897 1228 1400 1403 2117 2131 2935 3014 3014", "poses_and_their_eV_above_it_on_the_structures_mesh": [["Si to 1 Si", 0.0], ["Si to 1 Si", 0.04], ["Si to 1 Ni and 1 Si; H to 1 Ni", 0.04], ["Si to 1 Ni and 1 Si; H to 1 Ni", 0.07]], "structure_Å": "C1 0.00 0.00 2.93; H2 0.69 0.83 2.71; H3 -0.18 -0.02 4.02; H4 -0.96 0.20 2.43; Si5 0.72 -1.64 2.37; H6 2.01 -1.93 3.08; H7 -0.23 -2.76 2.66; Si(s) 1.21 -1.66 0.06"}, "run_times": ["a search for a fragment's poses with the learned potential PET-MAD (97 atoms): 258 s on 16 vCPUs (AMD EPYC).", "relaxations with a learned potential, and not DFT (97 atoms): 17 s on one shared H100.", "rev-vdW-DF2 relaxation of a slab, 6 runs (90 to 97 atoms): 40 to 252 s each on 16 vCPUs (AMD EPYC).", "rev-vdW-DF2 single point on a slab, with a search for lower electronic states, 3 runs (90 to 97 atoms): 27 to 389 s each on 16 vCPUs (AMD EPYC).", "r²SCAN+rVV10 single point on a slab, with a search for lower electronic states, 2 runs (90 to 97 atoms): 126 to 202 s each on 16 vCPUs (AMD EPYC).", "optB88-vdW single point on a slab, with a search for lower electronic states, 2 runs (90 to 97 atoms): 44 to 81 s each on 16 vCPUs (AMD EPYC).", "RPBE single point on a slab, with a search for lower electronic states, 2 runs (90 to 97 atoms): 29 to 68 s each on 16 vCPUs (AMD EPYC).", "rev-vdW-DF2 force constants of an adsorbate by finite differences in the DFT code, 2 runs (97 atoms): 359 to 591 s each on 16 vCPUs (AMD EPYC)."]}